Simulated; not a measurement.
{"formula": "Ba2SrGe12O27", "space_group": "C2", "property": "refractive index and optical absorption", "method": {"name": "r²SCAN by independent particles, moved to HSE06's gap, without excitons, local fields, phonons or spin–orbit coupling", "program": "dft", "known_error": "In our tests on 54 crystals with direct gaps over 1.2 eV, it missed the refractive index measured below the gap by 3% on average, while Abbe numbers were about a quarter too high, and absorption near the edge was often only half the measured."}, "notes": ["The remaining notes are on the crystal's structure and ground state.", "The gap in r²SCAN is typically 20 to 30% too narrow, by our tests."], "structure": {"cell": {"a": 20.029, "b": 11.56, "c": 4.76, "beta": 90.48}, "sites": [["Ba", "4c", 0.1659, 0.0004, 0.0027], ["Sr", "2a", 0, 0.4938, 0], ["Ge", "2a", 0, 0.1676, 0], ["Ge", "2b", 0, 0.986, 0.5], ["Ge", "4c", 0.074, 0.7499, 0.4021], ["Ge", "4c", 0.0887, 0.2578, 0.5], ["Ge", "4c", 0.1653, 0.6641, 0.8969], ["Ge", "4c", 0.1682, 0.4842, 0.405], ["Ge", "4c", 0.2445, 0.259, 0.5908], ["O", "2b", 0, 0.6782, 0.5], ["O", "4c", 0.0314, 0.2904, 0.7659], ["O", "4c", 0.0446, 0.0599, 0.763], ["O", "4c", 0.0544, 0.8947, 0.3034], ["O", "4c", 0.0759, 0.1541, 0.2363], ["O", "4c", 0.0885, 0.6576, 0.1189], ["O", "4c", 0.1048, 0.3854, 0.2992], ["O", "4c", 0.1241, 0.5515, 0.6735], ["O", "4c", 0.1307, 0.7824, 0.6711], ["O", "4c", 0.1624, 0.2186, 0.6914], ["O", "4c", 0.2006, 0.78, 0.1278], ["O", "4c", 0.2061, 0.5538, 0.1249], ["O", "4c", 0.2414, 0.4069, 0.4985], ["O", "4c", 0.2429, 0.6584, 0.6763]], "relaxed_in": "r²SCAN", "starting_structure": "a guess, made by putting other elements into another crystal's structure, and relaxing or resizing it with learned potentials"}, "values": {"refractive_index_at_long_wavelengths": 1.76, "electronic_permittivity": 3.09, "refractive_index_at_589_nm": 1.78, "birefringence_at_long_wavelengths": 0.005, "birefringence_at_589_nm": 0.005, "abbe_number": 52, "onset_of_direct_absorption_at_1_per_μm_eV": 5.4, "onset_above_band_gap_eV": 0.2, "onset_of_direct_absorption_at_10_per_μm_eV": 6.23, "direct_absorption_at_589_nm_per_μm": 0, "efficiency_of_an_ideal_solar_cell_0.5_μm_thick_by_direct_absorption_percent": 0.0}, "ground_state": {"method": "r²SCAN", "program": "dft", "energy_above_hull_meV_per_atom": 1, "magnetic_order": "none"}, "notes_on_the_results": {"notes": ["Every transition is moved up by 1.16 eV, which makes the least direct gap 5.20 eV, as in HSE06. That is also its band gap.", "The transition across r²SCAN's least direct gap, at Γ, is weak: its Kane energy 2|p|²/m is 0.30 eV, as a mean over polarisations. The first transition at that point whose mean Kane energy is 1 eV or more lies 0.45 eV higher.", "Some polarisation reaches 1 per μm at 5.26 eV, and at 5.56 eV all of them do, a spread of 0.31 eV. The first polarisation lies along c and the last along b, 90° apart.", "Up to 12 eV, the mean ε₂, smoothed by 0.1 eV, has peaks of 2.5 at 8.9 eV and 3.8 at 11.4 eV.", "The onsets share the error of HSE06's gap. In our tests on crystals other than halides to which it gave 4 to 6 eV, HSE06 missed 14 measured band gaps by 0.4 eV on average, nearly always too narrow, and 28 edges of absorption by as much, either way."]}, "run_times": {"this_property": ["HSE06 single point with band energies (42 atoms, 12 k-points, bands at 5 k-points): 78 s on 16 vCPUs (AMD EPYC).", "r²SCAN single point with independent-particle optics (42 atoms, 32 k-points, 315 bands, k·p interpolation between the k-points): 77 s on 16 vCPUs (AMD EPYC).", "r²SCAN single point with independent-particle optics (42 atoms, 32 k-points, 1 k-point for the optics, 86 empty bands): 36 s on 16 vCPUs (AMD EPYC).", "Together these used 51 vCPU-minutes."]}}